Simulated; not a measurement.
{"formula": "CuInTiTe3", "space_group": "Cmcm", "property": "Bader charges", "method": {"name": "r²SCAN+rVV10, with Bader's analysis of the density", "program": "our DFT code", "known_error": "In our tests on over 100 crystals, our DFT code's and VASP's mean charges of an element differed by 0.01 e in the median, and by about 0.3 e at most, in perchlorates, where our DFT code's match a calculation with all the electrons."}, "notes": ["Sites are numbered by element in the order of the structure's list, and are given only where an element's atoms differ by 0.05 e or more.", "A Bader charge is not an oxidation state: in a salt it's usually smaller, and in an alloy it also counts how the atoms share the space.", "Our own script averages the atoms' charges, and gives any maximum of the density on a bond between two like atoms of a non-metal or metalloid to those atoms.", "Electrons between the atoms, as in an electride, count as an atom's unless the density has a maximum there.", "The values leave out spin–orbit coupling."], "caution": "The crystal's structure or ground state is in some doubt; see the notes after the results.", "structure": {"cell": {"a": 3.95, "b": 14.691, "c": 10.45}, "sites": [["Cu", "4c", 0, 0.4661, 0.25], ["In", "4c", 0, 0.7582, 0.25], ["Ti", "4a", 0, 0, 0], ["Te", "4c", 0, 0.0763, 0.25], ["Te", "8f", 0, 0.3673, 0.0498]], "relaxed_in": "r²SCAN+rVV10", "starting_structure": "a calculated one from the Open Quantum Materials Database"}, "values": {"mean_charges_e": {"Cu": 0.14, "In": 0.62, "Ti": 1.49, "Te": -0.75}, "charges_of_unlike_sites_e": {"Te1": -0.7, "Te2": -0.77}, "mean_basin_volumes_Å3": {"Cu": 14.4, "In": 25.0, "Ti": 11.5, "Te": 33.6}}, "ground_state": {"method": "r²SCAN+rVV10", "program": "our DFT code", "energy_above_hull_meV_per_atom": 83, "magnetic_order": "antiferromagnetic", "kind_of_order_is_decided_in_this_method": false}, "notes_on_the_results": {"notes": ["The remaining notes are on the crystal's structure and ground state.", "The magnetic order is undecided, since the lowest states are too close to rank with confidence. Only some starts reach its moments, and DFT often gives such a metal moments that the real one lacks, so this one's may not be real."]}, "run_times": {"this_property": ["Our DFT code, r²SCAN+rVV10 single point with Bader charges (12 atoms, 320 k-points, spin-polarised): 1.7 min on 16 vCPUs (AMD EPYC)."]}}